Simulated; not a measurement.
{"formula": "TiCuSn2", "space_group": "P4/nmm", "property": "Bader charges", "method": {"name": "r²SCAN, with Bader's analysis of the density", "program": "our DFT code", "known_error": "In our tests on over 100 crystals, our DFT code's and VASP's mean charges of an element differed by 0.01 e in the median, and by about 0.3 e at most, in perchlorates, where our DFT code's match a calculation with all the electrons."}, "notes": ["A Bader charge is not an oxidation state: in a salt it's usually smaller, and in an alloy it also counts how the atoms share the space.", "Our own script averages the atoms' charges, and gives any maximum of the density on a bond between two like atoms of a non-metal or metalloid to those atoms.", "Electrons between the atoms, as in an electride, count as an atom's unless the density has a maximum there.", "The values leave out spin–orbit coupling.", "The remaining notes are on the crystal's structure and ground state.", "r²SCAN puts grey tin, the reference for Sn, about 0.1 eV per atom too far below white tin, the metal (against the real difference in Mehl et al., arXiv:2010.07168). So a metal's formation energy can be about 0.1 eV too high for each Sn atom, as our fit to measured intermetallics also finds, with a wide scatter. That changes its energy above the hull only where elemental Sn is a competing phase."], "values": {"mean_charges_e": {"Ti": 1.22, "Cu": -0.34, "Sn": -0.44}, "mean_basin_volumes_Å3": {"Ti": 12.4, "Cu": 14.8, "Sn": 23.7}}, "structure": {"origin_choice": 2, "cell": {"a": 4.076, "c": 8.972}, "sites": [["Ti", "2c", 0.25, 0.25, 0.2522], ["Cu", "2a", 0.75, 0.25, 0], ["Sn", "2b", 0.75, 0.25, 0.5], ["Sn", "2c", 0.25, 0.25, 0.8194]], "relaxed_in": "r²SCAN", "starting_structure": "a calculated one from the Alexandria database"}, "ground_state": {"method": "r²SCAN", "program": "our DFT code", "energy_above_hull_meV_per_atom": 73, "magnetic_order": "none"}, "run_times": {"this_property": ["Our DFT code, r²SCAN single point with Bader charges (8 atoms, 576 k-points): 23 s on 4 vCPUs (AMD EPYC)."]}}